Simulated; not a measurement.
{"property": "core-level binding energies and their shifts (XPS)", "surface": "hydroxylated β-Ga₂O₃(010), with 5.8 terminal OH and 5.8 bridging OH per nm²", "species": "HCOOH (formic acid), adsorbed whole. 1 of its O is bonded to 1 Ga of the surface. It donates 1 hydrogen bond and accepts 1 hydrogen bond.", "series": ["Core levels after adsorption of HCOOH on hydroxylated crystalline oxides, changing the oxide", "Core levels after adsorption of HCOOH on β-Ga₂O₃(010), changing how the surface is ended"], "slab": "The slab was cut from the bulk crystal, with 6 planes, of which the lowest 2 are held. Water was split on it, at places that were sought with the learned potential PET-MAD and ranked in r²SCAN+rVV10. Its back has the same ending, which is held too. Here its cell has 34 H, 90 O, 48 Ga and C in all, on 1.37 nm², which makes 0.73 of the added species per nm². The clean face is metastable, as a rearranged form of a slab of 168 atoms lies about 0.9 eV lower in r²SCAN+rVV10.", "definition": "A binding energy is the energy that takes one electron out of that atom's core shell, with the other electrons relaxed and the nuclei held, as in the main line of an X-ray photoelectron spectrum (XPS). It counts from the clean face's vacuum level, with the substrate's own lines held where they are on the clean face, as spectra are aligned in practice. A measured spectrum counts from the sample's Fermi level, and so lies several eV lower, so it's the distances between the lines here, the substrate's included, that compare with one. A shift is this line less the other, so that a positive one is a higher binding energy. Its initial-state part is the change in the depth of the shell's Kohn–Sham level without a hole, and its final-state part is the rest, which is negative where the hole is better screened. Satellites, multiplets and vibrations are left out.", "method": "Plane-wave PAW DFT in VASP 6.6.1, in r²SCAN, HSE06 and PBEsol, all on that one structure, with a cutoff of 450 eV, real-space projectors, Gaussian smearing of 0.05 eV, the Γ point, and the Coulomb kernel cut off across the vacuum. The PAW files are H, O, Ga_d and C. Each energy is the difference of two self-consistent total energies, with and without the hole (ΔSCF). The hole is spherical and has no spin, and the rest of the core is frozen. The runs have no spin. The electron leaves the slab. Our own classical correction turns the thin slab, with a hole in every cell, into a thick solid with one hole. It treats the hole as a charge in a layered dielectric (after Komsa and Pasquarello, Phys. Rev. Lett. 110, 095505, 2013), whose permittivity is the slab's own answer to a field in r²SCAN. With a hole the bands' fillings are held, with few or no empty bands, so VASP's warnings of too few bands and of their order are expected. The energy is minimised until a step gains under 3 meV, or for at most 16 steps (twice, if those still gain over 30), in PBEsol from the ground state's orbitals, and then in each other functional from the last one's. That aims at the state which grows out of the ground state, though where the hole pulls an empty level down, electrons can drift into it. Charges are Bader's, from critic2, and count the hole's own. They're only a rough guide to a shift, since a hole makes its atom's basin swell, and the border between two atoms of one element moves easily. So a species' gain of Bader electrons overstates what the hole draws from the slab, most of all where its atom is bonded to the surface. A bond here is a distance within about 0.4 Å of the sum of two covalent radii.", "scale": "The calculation gives only differences, so each functional is made to match one measured line of each element, which no shift depends on: O 1s at 539.9 eV in H2O gas (as given by Ozaki et al., 2016); C 1s at 290.84 eV in CH4 gas (as given by Wang and Chong, 2025); Ga 2p3/2 at 1116.4 eV from the Fermi level in gallium (as given by the X-Ray Data Booklet), with HSE06 made to match r²SCAN on GaMe3 gas instead. ", "known_errors": "Our lab check was on OH, water and small molecules on oxides, half of them on TiO₂. r²SCAN missed 14 measured shifts between two lines of one element in one sample by 0.30 eV on average, or 11% of their mean size (HSE06 by 0.31 eV and PBEsol by 0.29 eV), and by 1.1 at most, and had the right sign in 14 of the 14 of 0.2 eV or more. It missed 4 distances between lines of unlike elements by 0.34 eV on average, or 0.16% (HSE06 by 0.26 eV and PBEsol by 0.53 eV), and by 0.5 at most. That met our own marks. It had no case like this one, with such a species on this sort of substrate, so these values' errors may be larger. The scale of Ga is set in a metallic crystal, and carries over to other materials less well. On such scales r²SCAN's binding energies of gases were off from measurements by -0.1 to +0.1 eV for Sn, -1.2 to -0.3 eV for Ti, -1.1 to -0.3 eV for Cr, +0.3 to +0.4 eV for Fe and +0.2 to +0.9 eV for Co (at most 0.3%), and no other element was tested. A distance between such a line and another element's has that error too, and shifts between like compounds should be surer. On the molecules by which we chose the PAW files, r²SCAN's shifts differed on average from those of all-electron PySCF, whose whole core relaxes, by 0.03 eV for O (2%; 8 molecules; 0.05 eV in the final-state part alone), 0.05 eV for C (1%; 10 molecules; 0.03 eV in the final-state part alone) and 0.04 eV for Ga (2%; 4 molecules; 0.29 eV in the final-state part alone). In tests on a few insulators and semiconductors, a line moved by 0.03 eV on average and 0.16 at most with the holes twice as far apart, at the same coverage (21 holes, in PBEsol); by 0.03 eV on average and 0.10 at most with a thicker slab (9 holes, in PBEsol); by 0.01 eV on average and 0.08 at most with a finer k-mesh (15 holes, in PBEsol); by 0.03 eV on average and 0.13 at most with a cutoff of 600 eV and exact projectors (9 holes, in r²SCAN). Between our thin slabs of one compound, the distance of the substrate's own lines from each other varies by up to about 0.4 eV (0.7 in SrTiO₃). No shift of a surface species from a free molecule was checked against measurements, and such a one also has the error of the face's vacuum level. The lines are for this coverage, and include the field of the species in the other cells. In three PBEsol tests outside metals, a quarter of the coverage moved a line by 0.14 to 0.37 eV, or 14 to 27% of the species' change to the vacuum level. A line also depends on its structure: bonds 0.02 Å shorter moved one molecule's Hf 4f by 0.22 eV.", "doubts_on_the_structure": ["It counts as whole, but has 1 O–H bond stretched by over 18%, and so has gone part of the way to a reaction."], "substrate": {"about": "Its own lines are of a hole on one atom near the clean slab's middle, which is only 6 Å under its outermost atoms, moved by their initial-state shifts to the mean of that element's atoms there.", "binding_energy_eV": {"Ga 2p3/2": {"r²SCAN": 1122.49, "HSE06": 1122.66, "PBEsol": 1122.23}, "O 1s": {"r²SCAN": 535.74, "HSE06": 535.76, "PBEsol": 535.77}}, "standard_deviation_of_those_atoms'_levels_in_r²SCAN_eV": {"Ga": 0.1, "O": 0.19}, "electronic_permittivity_in_the_slab's_middle_in_r²SCAN": 3.7, "change_of_the_vacuum_level_from_the_clean_face's_in_r²SCAN_eV": 0.03}, "lines": [{"line": "O 1s", "atom": "O1", "which_is": "O in HCOOH, bonded to C, and to Ga of the surface", "atoms_like_it_with_itself": 1, "bond_lengths_ang": {"C": [1.25], "surface Ga": [2.12]}, "hydrogen_bonds": ["accepted from O, 1.92 Å from the H"], "height_over_the_clean_face's_outermost_heavy_atom_ang": -0.4, "binding_energy_eV": {"r²SCAN": 537.82, "HSE06": 537.8, "PBEsol": 537.81}, "shifts": [{"from": "the substrate's own line", "eV": {"r²SCAN": 2.08, "HSE06": 2.04, "PBEsol": 2.04}, "initial-state_part_in_r²SCAN_eV": 1.11, "final-state_part_in_r²SCAN_eV": 0.97}, {"from": "free HCOOH's O bonded to C", "eV": {"r²SCAN": -1.06, "HSE06": -1.08, "PBEsol": -1.15}, "initial-state_part_in_r²SCAN_eV": 0.86, "final-state_part_in_r²SCAN_eV": -1.92}], "in_r²SCAN": {"bader_charge_without_and_with_the_hole_e": [-1.25, -0.73], "species'_gain_of_bader_electrons_with_the_hole": 0.19, "correction_for_the_hole's_images_already_included_eV": 2.54}}, {"line": "C 1s", "atom": "C2", "which_is": "C in HCOOH, bonded to H and 2 O", "atoms_like_it_with_itself": 1, "bond_lengths_ang": {"H": [1.1], "O": [1.25, 1.26]}, "height_over_the_clean_face's_outermost_heavy_atom_ang": 0.6, "doubt": "Its energy was slow to settle, probably as electrons drifted into a level that the hole pulls down. So every functional's value may include some or all of that transfer, and a measured line may be split, or lie higher. ", "binding_energy_eV": {"r²SCAN": 294.32, "HSE06": 294.68, "PBEsol": 294.1}, "shifts": [{"from": "free HCOOH's C bonded to H and 2 O", "eV": {"r²SCAN": -1.4, "HSE06": -1.23, "PBEsol": -1.49}, "initial-state_part_in_r²SCAN_eV": 0.59, "final-state_part_in_r²SCAN_eV": -1.99}], "in_r²SCAN": {"bader_charge_without_and_with_the_hole_e": [1.68, 0.48], "species'_gain_of_bader_electrons_with_the_hole": 0.33, "correction_for_the_hole's_images_already_included_eV": 2.5}}, {"line": "O 1s", "atom": "O3", "which_is": "O in HCOOH, bonded to H and C", "atoms_like_it_with_itself": 1, "bond_lengths_ang": {"H": [1.15], "C": [1.26]}, "hydrogen_bonds": ["donated to O, 1.28 Å from the H"], "height_over_the_clean_face's_outermost_heavy_atom_ang": 1.1, "binding_energy_eV": {"r²SCAN": 538.29, "HSE06": 538.28, "PBEsol": 538.25}, "shifts": [{"from": "the substrate's own line", "eV": {"r²SCAN": 2.55, "HSE06": 2.53, "PBEsol": 2.48}, "initial-state_part_in_r²SCAN_eV": 1.29, "final-state_part_in_r²SCAN_eV": 1.26}, {"from": "free HCOOH's O bonded to H and C", "eV": {"r²SCAN": -2.47, "HSE06": -2.47, "PBEsol": -2.51}, "initial-state_part_in_r²SCAN_eV": -0.57, "final-state_part_in_r²SCAN_eV": -1.9}], "in_r²SCAN": {"bader_charge_without_and_with_the_hole_e": [-1.21, -0.69], "species'_gain_of_bader_electrons_with_the_hole": 0.2, "correction_for_the_hole's_images_already_included_eV": 2.62}}, {"line": "Ga 2p3/2", "atom": "Ga4", "which_is": "surface Ga bonded to 5 O, and to O of the species", "atoms_like_it_with_itself": 1, "bond_lengths_ang": {"O": [1.9, 1.9, 1.93, 2.03, 2.08], "species O": [2.12]}, "height_over_the_clean_face's_outermost_heavy_atom_ang": -1.8, "binding_energy_eV": {"r²SCAN": 1122.69, "HSE06": 1122.86, "PBEsol": 1122.43}, "shifts": [{"from": "the substrate's own line", "eV": {"r²SCAN": 0.2, "HSE06": 0.2, "PBEsol": 0.2}, "initial-state_part_in_r²SCAN_eV": -0.03, "final-state_part_in_r²SCAN_eV": 0.23}], "in_r²SCAN": {"bader_charge_without_and_with_the_hole_e": [2.0, 2.41], "correction_for_the_hole's_images_already_included_eV": 2.33}}], "agreement_of_the_functionals": {"shifts_whose_sign_they_agree_on": 6, "shifts_whose_sign_they_disagree_on": 0, "their_mean_span": "0.09 eV, or 5% of the shifts' mean size"}, "clean_face's_top_atoms'_binding_energies_in_r²SCAN_eV": ["O bonded to H and Ga, 0.2 Å deep: 536.30", "O bonded to H and Ga, 0.6 Å deep: 536.90", "Ga bonded to 4 O, 1.6 Å deep: 1122.52", "O bonded to H and 2 Ga, 1.7 Å deep: 536.92", "Ga bonded to 5 O, 1.9 Å deep: 1122.60", "Ga bonded to 6 O, 3.2 Å deep: 1122.49", "O bonded to 3 Ga, 1.9 Å deep: 535.66", "O bonded to 4 Ga, 3.3 Å deep: 535.92", "Ga bonded to 4 O, 3.4 Å deep: 1122.70"], "structure": {"about": "In Å, with z along the outward normal. The atoms with lines are numbered, and the rest of the species and the slab's nearest atoms follow.", "cell_ang": [[11.595, 0.0, 0.0], [-2.913, 11.854, 0.0], [0.0, 0.0, 23.0]], "atoms": ["O1 0.00 0.00 0.00", "C2 -0.28 0.74 0.97", "O3 -1.44 0.92 1.44", "Ga4 1.58 0.06 -1.41", "H -2.30 0.49 0.81", "H 0.52 1.29 1.48", "O -3.32 0.02 0.20", "H -3.65 -0.73 0.70", "O 1.31 -1.82 -1.50", "O 3.04 0.15 -0.20", "H -1.11 -1.40 -0.71", "O 2.72 0.15 -2.96", "O 1.29 2.07 -1.36", "O 0.13 0.00 -2.90", "H -0.39 2.04 -1.20", "H 2.83 0.00 0.73", "H 1.87 2.60 -0.71", "O -1.45 -1.90 -1.47", "O -1.33 2.07 -1.46", "H 3.95 1.57 -0.70", "H 4.19 -1.13 -0.89", "H -3.85 2.50 -0.69", "Ga -4.15 0.09 -1.52", "Ga -0.06 -2.03 -2.84", "Ga 1.49 0.14 -4.46", "Ga 2.74 -2.92 -1.27", "Ga 4.33 0.97 -2.94", "O -2.85 3.64 -0.05", "O -4.37 1.99 -1.38", "Ga 1.32 3.08 -2.96"]}, "run_times": ["the ground state of a slab in VASP, in PBEsol and then r²SCAN and then HSE06, with its answer to a field (173 atoms): 4,270 s on 16 vCPUs (AMD EPYC).", "a core hole of a slab in VASP, in PBEsol and then r²SCAN and then HSE06, 4 runs (173 atoms): 2,471 to 3,250 s each on 16 vCPUs (AMD EPYC, Intel Xeon)."]}